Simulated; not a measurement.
{"series": "exchange with a surface group, as the site's atoms change (reaction: Si₃H₈(g) + H* → Si₂H₅* + SiH₄(g); crystal: Si; face: (001)-2×1; cover of the other sites: H)", "what_changes": "the site's atoms", "about": "These values are gathered from the members' own records, and the series may have further members that aren't given here. A pair of members is compared in the methods that have both. The methods disagree on it if two put it in opposite orders, each by more than any stated margin, and it's otherwise too close to tell if one is within that margin. Signs are counted likewise. A percentage is null where the mean size is within the margin. Agreement between methods doesn't show that they're right.", "quantities": [{"quantity": "the barrier from the lowest earlier minimum on the surface to the saddle, in eV", "methods_and_checks": ["Plane-wave PAW DFT on slabs in the DFT code, with no zero-point terms. A learned potential proposed the structures, r²SCAN+rVV10 converged them, and any other method is a single point on those. This sort of step hasn't been checked against measurements. Where 17 of our saddles' energies from the gas were set against experiments, mostly for small molecules on silicon and metals, r²SCAN+rVV10 was off by 0.38 eV on average (70% of their mean size), and too low in 16. On the same structures the error was 0.30 eV (55%) in rev-vdW-DF2, 0.28 eV (51%) in RPBE. RPBE has no dispersion term, so can put a state that dispersion binds, as it does a large adsorbed molecule, far too high. The methods' agreement is therefore also counted without it. A value “on a cluster” is a hybrid's on the slab, corrected to the named method on a cluster that is cut from it, and so isn't independent of that hybrid's."], "members": [{"member": "at a surface Ge atom next to Ge", "r²SCAN+rVV10": 1.8, "CCSD(T) on a cluster": 2.0, "HSE06-D3(BJ)": 1.83, "rev-vdW-DF2": 1.67, "RPBE": 1.55, "ωB97M-V": 1.89}, {"member": "at a surface Ge atom next to Si", "r²SCAN+rVV10": 1.83, "CCSD(T) on a cluster": 1.95, "HSE06-D3(BJ)": 1.82, "rev-vdW-DF2": 1.7, "RPBE": 1.58, "ωB97M-V": 1.83}, {"member": "at a surface Si atom", "r²SCAN+rVV10": 1.69, "CCSD(T) on a cluster": 1.77, "HSE06-D3(BJ)": 1.6, "rev-vdW-DF2": 1.55, "RPBE": 1.71, "ωB97M-V": 1.65}], "agreement": {"margin": 0.03, "all methods but CCSD(T) on a cluster and RPBE": {"on_each_member's_sign": {"agree": 3, "disagree": 0}, "on_each_pair's_order": {"agree": 2, "disagree": 0, "too_close_to_tell": 1}}, "all methods": {"on_each_member's_sign": {"agree": 3, "disagree": 0}, "on_each_pair's_order": {"agree": 0, "disagree": 2, "too_close_to_tell": 1}}, "HSE06-D3(BJ) against r²SCAN+rVV10": {"on_each_member's_sign": {"agree": 3, "disagree": 0}, "on_each_pair's_order": {"agree": 2, "disagree": 0, "too_close_to_tell": 1}, "mean_difference": -0.0233, "mean_absolute_difference_as_percent_of_the_mean_size": 2.4, "mean_absolute_difference_in_changes_between_members_as_percent_of_their_mean_size": 85.7}, "rev-vdW-DF2 against r²SCAN+rVV10": {"on_each_member's_sign": {"agree": 3, "disagree": 0}, "on_each_pair's_order": {"agree": 2, "disagree": 0, "too_close_to_tell": 1}, "mean_difference": -0.133, "mean_absolute_difference_as_percent_of_the_mean_size": 7.5, "mean_absolute_difference_in_changes_between_members_as_percent_of_their_mean_size": 7.1}, "ωB97M-V against r²SCAN+rVV10": {"on_each_member's_sign": {"agree": 3, "disagree": 0}, "on_each_pair's_order": {"agree": 2, "disagree": 0, "too_close_to_tell": 1}, "mean_difference": 0.0167, "mean_absolute_difference_as_percent_of_the_mean_size": 2.4, "mean_absolute_difference_in_changes_between_members_as_percent_of_their_mean_size": 92.9}, "CCSD(T) on a cluster against r²SCAN+rVV10": {"on_each_member's_sign": {"agree": 3, "disagree": 0}, "on_each_pair's_order": {"agree": 2, "disagree": 0, "too_close_to_tell": 1}, "mean_difference": 0.133, "mean_absolute_difference_as_percent_of_the_mean_size": 7.5, "mean_absolute_difference_in_changes_between_members_as_percent_of_their_mean_size": 85.7}, "RPBE against r²SCAN+rVV10": {"on_each_member's_sign": {"agree": 3, "disagree": 0}, "on_each_pair's_order": {"agree": 0, "disagree": 2, "too_close_to_tell": 1}, "mean_difference": -0.16, "mean_absolute_difference_as_percent_of_the_mean_size": 9.8, "mean_absolute_difference_in_changes_between_members_as_percent_of_their_mean_size": 192.9}}}, {"quantity": "the largest rise on the whole way from the reactants to the products, any desorption included, in eV", "methods_and_checks": ["Plane-wave PAW DFT on slabs in the DFT code, with no zero-point terms. A learned potential proposed the structures, r²SCAN+rVV10 converged them, and any other method is a single point on those. This sort of step hasn't been checked against measurements. Where 17 of our saddles' energies from the gas were set against experiments, mostly for small molecules on silicon and metals, r²SCAN+rVV10 was off by 0.38 eV on average (70% of their mean size), and too low in 16. On the same structures the error was 0.30 eV (55%) in rev-vdW-DF2, 0.28 eV (51%) in RPBE. RPBE has no dispersion term, so can put a state that dispersion binds, as it does a large adsorbed molecule, far too high. The methods' agreement is therefore also counted without it. A value “on a cluster” is a hybrid's on the slab, corrected to the named method on a cluster that is cut from it, and so isn't independent of that hybrid's."], "members": [{"member": "at a surface Ge atom next to Ge", "r²SCAN+rVV10": 1.8, "CCSD(T) on a cluster": 2.0, "HSE06-D3(BJ)": 1.83, "rev-vdW-DF2": 1.67, "RPBE": 2.01, "ωB97M-V": 1.89}, {"member": "at a surface Ge atom next to Si", "r²SCAN+rVV10": 1.83, "CCSD(T) on a cluster": 1.95, "HSE06-D3(BJ)": 1.82, "rev-vdW-DF2": 1.7, "RPBE": 2.04, "ωB97M-V": 1.83}, {"member": "at a surface Si atom", "r²SCAN+rVV10": 1.69, "CCSD(T) on a cluster": 1.77, "HSE06-D3(BJ)": 1.6, "rev-vdW-DF2": 1.55, "RPBE": 2.14, "ωB97M-V": 1.65}], "agreement": {"margin": 0.03, "all methods but CCSD(T) on a cluster and RPBE": {"on_each_member's_sign": {"agree": 3, "disagree": 0}, "on_each_pair's_order": {"agree": 2, "disagree": 0, "too_close_to_tell": 1}}, "all methods": {"on_each_member's_sign": {"agree": 3, "disagree": 0}, "on_each_pair's_order": {"agree": 0, "disagree": 2, "too_close_to_tell": 1}}, "HSE06-D3(BJ) against r²SCAN+rVV10": {"on_each_member's_sign": {"agree": 3, "disagree": 0}, "on_each_pair's_order": {"agree": 2, "disagree": 0, "too_close_to_tell": 1}, "mean_difference": -0.0233, "mean_absolute_difference_as_percent_of_the_mean_size": 2.4, "mean_absolute_difference_in_changes_between_members_as_percent_of_their_mean_size": 85.7}, "rev-vdW-DF2 against r²SCAN+rVV10": {"on_each_member's_sign": {"agree": 3, "disagree": 0}, "on_each_pair's_order": {"agree": 2, "disagree": 0, "too_close_to_tell": 1}, "mean_difference": -0.133, "mean_absolute_difference_as_percent_of_the_mean_size": 7.5, "mean_absolute_difference_in_changes_between_members_as_percent_of_their_mean_size": 7.1}, "ωB97M-V against r²SCAN+rVV10": {"on_each_member's_sign": {"agree": 3, "disagree": 0}, "on_each_pair's_order": {"agree": 2, "disagree": 0, "too_close_to_tell": 1}, "mean_difference": 0.0167, "mean_absolute_difference_as_percent_of_the_mean_size": 2.4, "mean_absolute_difference_in_changes_between_members_as_percent_of_their_mean_size": 92.9}, "CCSD(T) on a cluster against r²SCAN+rVV10": {"on_each_member's_sign": {"agree": 3, "disagree": 0}, "on_each_pair's_order": {"agree": 2, "disagree": 0, "too_close_to_tell": 1}, "mean_difference": 0.133, "mean_absolute_difference_as_percent_of_the_mean_size": 7.5, "mean_absolute_difference_in_changes_between_members_as_percent_of_their_mean_size": 85.7}, "RPBE against r²SCAN+rVV10": {"on_each_member's_sign": {"agree": 3, "disagree": 0}, "on_each_pair's_order": {"agree": 0, "disagree": 2, "too_close_to_tell": 1}, "mean_difference": 0.29, "mean_absolute_difference_as_percent_of_the_mean_size": 16.4, "mean_absolute_difference_in_changes_between_members_as_percent_of_their_mean_size": 171.4}}}, {"quantity": "the saddle's energy from the gas, in eV", "methods_and_checks": ["Plane-wave PAW DFT on slabs in the DFT code, with no zero-point terms. A learned potential proposed the structures, r²SCAN+rVV10 converged them, and any other method is a single point on those. This sort of step hasn't been checked against measurements. Where 17 of our saddles' energies from the gas were set against experiments, mostly for small molecules on silicon and metals, r²SCAN+rVV10 was off by 0.38 eV on average (70% of their mean size), and too low in 16. On the same structures the error was 0.30 eV (55%) in rev-vdW-DF2, 0.28 eV (51%) in RPBE. RPBE has no dispersion term, so can put a state that dispersion binds, as it does a large adsorbed molecule, far too high. The methods' agreement is therefore also counted without it. A value “on a cluster” is a hybrid's on the slab, corrected to the named method on a cluster that is cut from it, and so isn't independent of that hybrid's."], "members": [{"member": "at a surface Ge atom next to Ge", "r²SCAN+rVV10": 1.37, "CCSD(T) on a cluster": 1.38, "HSE06-D3(BJ)": 1.16, "rev-vdW-DF2": 1.23, "RPBE": 2.01, "ωB97M-V": 1.28}, {"member": "at a surface Ge atom next to Si", "r²SCAN+rVV10": 1.4, "CCSD(T) on a cluster": 1.35, "HSE06-D3(BJ)": 1.16, "rev-vdW-DF2": 1.26, "RPBE": 2.04, "ωB97M-V": 1.22}, {"member": "at a surface Si atom", "r²SCAN+rVV10": 1.27, "CCSD(T) on a cluster": 1.18, "HSE06-D3(BJ)": 0.94, "rev-vdW-DF2": 1.1, "RPBE": 2.14, "ωB97M-V": 1.05}], "agreement": {"margin": 0.03, "all methods but CCSD(T) on a cluster and RPBE": {"on_each_member's_sign": {"agree": 3, "disagree": 0}, "on_each_pair's_order": {"agree": 2, "disagree": 0, "too_close_to_tell": 1}}, "all methods": {"on_each_member's_sign": {"agree": 3, "disagree": 0}, "on_each_pair's_order": {"agree": 0, "disagree": 2, "too_close_to_tell": 1}}, "HSE06-D3(BJ) against r²SCAN+rVV10": {"on_each_member's_sign": {"agree": 3, "disagree": 0}, "on_each_pair's_order": {"agree": 2, "disagree": 0, "too_close_to_tell": 1}, "mean_difference": -0.26, "mean_absolute_difference_as_percent_of_the_mean_size": 19.3, "mean_absolute_difference_in_changes_between_members_as_percent_of_their_mean_size": 92.3}, "rev-vdW-DF2 against r²SCAN+rVV10": {"on_each_member's_sign": {"agree": 3, "disagree": 0}, "on_each_pair's_order": {"agree": 2, "disagree": 0, "too_close_to_tell": 1}, "mean_difference": -0.15, "mean_absolute_difference_as_percent_of_the_mean_size": 11.1, "mean_absolute_difference_in_changes_between_members_as_percent_of_their_mean_size": 23.1}, "ωB97M-V against r²SCAN+rVV10": {"on_each_member's_sign": {"agree": 3, "disagree": 0}, "on_each_pair's_order": {"agree": 2, "disagree": 0, "too_close_to_tell": 1}, "mean_difference": -0.163, "mean_absolute_difference_as_percent_of_the_mean_size": 12.1, "mean_absolute_difference_in_changes_between_members_as_percent_of_their_mean_size": 100.0}, "CCSD(T) on a cluster against r²SCAN+rVV10": {"on_each_member's_sign": {"agree": 3, "disagree": 0}, "on_each_pair's_order": {"agree": 2, "disagree": 0, "too_close_to_tell": 1}, "mean_difference": -0.0433, "mean_absolute_difference_as_percent_of_the_mean_size": 3.7, "mean_absolute_difference_in_changes_between_members_as_percent_of_their_mean_size": 76.9}, "RPBE against r²SCAN+rVV10": {"on_each_member's_sign": {"agree": 3, "disagree": 0}, "on_each_pair's_order": {"agree": 0, "disagree": 2, "too_close_to_tell": 1}, "mean_difference": 0.717, "mean_absolute_difference_as_percent_of_the_mean_size": 53.2, "mean_absolute_difference_in_changes_between_members_as_percent_of_their_mean_size": 176.9}}}, {"quantity": "the adsorption energy, in eV", "methods_and_checks": ["Plane-wave PAW DFT on slabs in the DFT code, with no zero-point terms. A learned potential proposed the structures, r²SCAN+rVV10 converged them, and any other method is a single point on those. This sort of step hasn't been checked against measurements. Where 17 of our saddles' energies from the gas were set against experiments, mostly for small molecules on silicon and metals, r²SCAN+rVV10 was off by 0.38 eV on average (70% of their mean size), and too low in 16. On the same structures the error was 0.30 eV (55%) in rev-vdW-DF2, 0.28 eV (51%) in RPBE. RPBE has no dispersion term, so can put a state that dispersion binds, as it does a large adsorbed molecule, far too high. The methods' agreement is therefore also counted without it. A value “on a cluster” is a hybrid's on the slab, corrected to the named method on a cluster that is cut from it, and so isn't independent of that hybrid's."], "members": [{"member": "at a surface Ge atom next to Ge", "r²SCAN+rVV10": -0.43, "CCSD(T) on a cluster": -0.62, "HSE06-D3(BJ)": -0.67, "rev-vdW-DF2": -0.45, "RPBE": 0.45, "ωB97M-V": -0.61}, {"member": "at a surface Ge atom next to Si", "r²SCAN+rVV10": -0.42, "CCSD(T) on a cluster": -0.6, "HSE06-D3(BJ)": -0.66, "rev-vdW-DF2": -0.44, "RPBE": 0.45, "ωB97M-V": -0.61}, {"member": "at a surface Si atom", "r²SCAN+rVV10": -0.42, "CCSD(T) on a cluster": -0.59, "HSE06-D3(BJ)": -0.66, "rev-vdW-DF2": -0.45, "RPBE": 0.43, "ωB97M-V": -0.61}], "agreement": {"margin": 0.03, "all methods but CCSD(T) on a cluster and RPBE": {"on_each_member's_sign": {"agree": 3, "disagree": 0}, "on_each_pair's_order": {"agree": 0, "disagree": 0, "too_close_to_tell": 3}}, "all methods": {"on_each_member's_sign": {"agree": 0, "disagree": 3}, "on_each_pair's_order": {"agree": 0, "disagree": 0, "too_close_to_tell": 3}}, "HSE06-D3(BJ) against r²SCAN+rVV10": {"on_each_member's_sign": {"agree": 3, "disagree": 0}, "on_each_pair's_order": {"agree": 0, "disagree": 0, "too_close_to_tell": 3}, "mean_difference": -0.24, "mean_absolute_difference_as_percent_of_the_mean_size": 56.7, "mean_absolute_difference_in_changes_between_members_as_percent_of_their_mean_size": null}, "rev-vdW-DF2 against r²SCAN+rVV10": {"on_each_member's_sign": {"agree": 3, "disagree": 0}, "on_each_pair's_order": {"agree": 0, "disagree": 0, "too_close_to_tell": 3}, "mean_difference": -0.0233, "mean_absolute_difference_as_percent_of_the_mean_size": 5.5, "mean_absolute_difference_in_changes_between_members_as_percent_of_their_mean_size": null}, "ωB97M-V against r²SCAN+rVV10": {"on_each_member's_sign": {"agree": 3, "disagree": 0}, "on_each_pair's_order": {"agree": 0, "disagree": 0, "too_close_to_tell": 3}, "mean_difference": -0.187, "mean_absolute_difference_as_percent_of_the_mean_size": 44.1, "mean_absolute_difference_in_changes_between_members_as_percent_of_their_mean_size": null}, "CCSD(T) on a cluster against r²SCAN+rVV10": {"on_each_member's_sign": {"agree": 3, "disagree": 0}, "on_each_pair's_order": {"agree": 0, "disagree": 0, "too_close_to_tell": 3}, "mean_difference": -0.18, "mean_absolute_difference_as_percent_of_the_mean_size": 42.5, "mean_absolute_difference_in_changes_between_members_as_percent_of_their_mean_size": null}, "RPBE against r²SCAN+rVV10": {"on_each_member's_sign": {"agree": 0, "disagree": 3}, "on_each_pair's_order": {"agree": 0, "disagree": 0, "too_close_to_tell": 3}, "mean_difference": 0.867, "mean_absolute_difference_as_percent_of_the_mean_size": 204.7, "mean_absolute_difference_in_changes_between_members_as_percent_of_their_mean_size": null}}}, {"quantity": "the reaction energy, in eV", "methods_and_checks": ["Plane-wave PAW DFT on slabs in the DFT code, with no zero-point terms. A learned potential proposed the structures, r²SCAN+rVV10 converged them, and any other method is a single point on those. This sort of step hasn't been checked against measurements. Where 17 of our saddles' energies from the gas were set against experiments, mostly for small molecules on silicon and metals, r²SCAN+rVV10 was off by 0.38 eV on average (70% of their mean size), and too low in 16. On the same structures the error was 0.30 eV (55%) in rev-vdW-DF2, 0.28 eV (51%) in RPBE. RPBE has no dispersion term, so can put a state that dispersion binds, as it does a large adsorbed molecule, far too high. The methods' agreement is therefore also counted without it. A value “on a cluster” is a hybrid's on the slab, corrected to the named method on a cluster that is cut from it, and so isn't independent of that hybrid's."], "members": [{"member": "at a surface Ge atom next to Ge", "r²SCAN+rVV10": -0.5, "CCSD(T) on a cluster": -0.63, "HSE06-D3(BJ)": -0.66, "rev-vdW-DF2": -0.54, "RPBE": -0.05, "ωB97M-V": -0.62}, {"member": "at a surface Ge atom next to Si", "r²SCAN+rVV10": -0.5, "CCSD(T) on a cluster": -0.63, "HSE06-D3(BJ)": -0.66, "rev-vdW-DF2": -0.54, "RPBE": -0.04, "ωB97M-V": -0.62}, {"member": "at a surface Si atom", "r²SCAN+rVV10": -0.36, "CCSD(T) on a cluster": -0.48, "HSE06-D3(BJ)": -0.54, "rev-vdW-DF2": -0.4, "RPBE": 0.1, "ωB97M-V": -0.46}], "agreement": {"margin": 0.03, "all methods but CCSD(T) on a cluster and RPBE": {"on_each_member's_sign": {"agree": 3, "disagree": 0}, "on_each_pair's_order": {"agree": 2, "disagree": 0, "too_close_to_tell": 1}}, "all methods": {"on_each_member's_sign": {"agree": 2, "disagree": 1}, "on_each_pair's_order": {"agree": 2, "disagree": 0, "too_close_to_tell": 1}}, "HSE06-D3(BJ) against r²SCAN+rVV10": {"on_each_member's_sign": {"agree": 3, "disagree": 0}, "on_each_pair's_order": {"agree": 2, "disagree": 0, "too_close_to_tell": 1}, "mean_difference": -0.167, "mean_absolute_difference_as_percent_of_the_mean_size": 36.8, "mean_absolute_difference_in_changes_between_members_as_percent_of_their_mean_size": 14.3}, "rev-vdW-DF2 against r²SCAN+rVV10": {"on_each_member's_sign": {"agree": 3, "disagree": 0}, "on_each_pair's_order": {"agree": 2, "disagree": 0, "too_close_to_tell": 1}, "mean_difference": -0.04, "mean_absolute_difference_as_percent_of_the_mean_size": 8.8, "mean_absolute_difference_in_changes_between_members_as_percent_of_their_mean_size": 0.0}, "ωB97M-V against r²SCAN+rVV10": {"on_each_member's_sign": {"agree": 3, "disagree": 0}, "on_each_pair's_order": {"agree": 2, "disagree": 0, "too_close_to_tell": 1}, "mean_difference": -0.113, "mean_absolute_difference_as_percent_of_the_mean_size": 25.0, "mean_absolute_difference_in_changes_between_members_as_percent_of_their_mean_size": 14.3}, "CCSD(T) on a cluster against r²SCAN+rVV10": {"on_each_member's_sign": {"agree": 3, "disagree": 0}, "on_each_pair's_order": {"agree": 2, "disagree": 0, "too_close_to_tell": 1}, "mean_difference": -0.127, "mean_absolute_difference_as_percent_of_the_mean_size": 27.9, "mean_absolute_difference_in_changes_between_members_as_percent_of_their_mean_size": 7.1}, "RPBE against r²SCAN+rVV10": {"on_each_member's_sign": {"agree": 2, "disagree": 1}, "on_each_pair's_order": {"agree": 2, "disagree": 0, "too_close_to_tell": 1}, "mean_difference": 0.457, "mean_absolute_difference_as_percent_of_the_mean_size": 100.7, "mean_absolute_difference_in_changes_between_members_as_percent_of_their_mean_size": 7.1}}}]}